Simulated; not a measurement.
{"formula": "GeS", "space_group": "P2_12_12_1", "property": "orbital make-up of the electronic states", "method": {"name": "r²SCAN, with Löwdin's projections of the states", "program": "our DFT code", "known_error": "In our tests on 61 crystals, our DFT code and VASP agreed within 0.05 eV on a centre and 1 point on a share nine times in ten, but another choice of orbitals often changes a share by 10 to 60% of itself, and typically moves a centre by 0.1 eV, or by 0.3 for an early metal's d and 0.7 for a metal's p."}, "notes": ["Our DFT code projects the states on free atoms' orbitals, made orthogonal by Löwdin's method, and our own script averages over energy, so counts and shares are approximate.", "A shell's centre is the mean energy of the middle 80% of its filled states, over all its element's atoms, and its marks are the means around their 10% and 90% points. Its count includes its share of the bonds, so a formally empty shell has one too.", "Energies are from the valence-band top, and states are counted down to −17 eV. A shell may have gaps between its marks, so its centre is a mean and needn't be a level. Weight in a distant band can pull a mark far out, and the centre too.", "The shares of the highest filled and the lowest empty state are means over any states that are degenerate with them. Those within 0.3 eV can differ, since a flatter band nearby can outweigh that state.", "The rest of the states lies in shells that aren't named, such as most elements' outer s, or in no orbital, as between the atoms.", "The remaining notes are on the crystal's structure and ground state.", "The gap in r²SCAN is typically 20 to 30% too narrow, by our tests."], "structure": {"cell": {"a": 5.689, "b": 5.739, "c": 11.359}, "sites": [["Ge", "4a", 0.2309, 0.1453, 0.2509], ["Ge", "4a", 0.2343, 0.4844, 0.971], ["S", "4a", 0.1846, 0.5803, 0.2615], ["S", "4a", 0.1886, 0.8989, 0.544]], "relaxed_in": "r²SCAN", "starting_structure": "a calculated one from the Alexandria database"}, "values": {"filled_shells": {"Ge 4s": {"electrons_per_atom": 1.8, "centre_eV": -6.53, "lower_mark_eV": -11.6, "upper_mark_eV": -0.9}, "Ge 4p": {"electrons_per_atom": 1.9, "centre_eV": null, "lower_mark_eV": null, "upper_mark_eV": -0.9}, "S 3p": {"electrons_per_atom": 4.5, "centre_eV": -3.27, "lower_mark_eV": -7.3, "upper_mark_eV": -0.9}}, "shares_within_0.3_eV_of_the_valence_band_top_percent": {"S 3p": 58, "Ge 4s": 21, "Ge 4p": 19, "the rest": 2}, "shares_within_0.3_eV_of_the_conduction_band_bottom_percent": {"Ge 4p": 71, "S 3p": 11, "Ge 4s": 5, "the rest": 13}, "shares_of_the_highest_filled_state_percent": {"S 3p": 61, "Ge 4s": 23, "Ge 4p": 14, "the rest": 2}, "shares_of_the_lowest_empty_state_percent": {"Ge 4p": 72, "S 3p": 8, "Ge 4s": 5, "the rest": 15}}, "ground_state": {"method": "r²SCAN", "program": "our DFT code", "energy_above_hull_meV_per_atom": 95, "magnetic_order": "none"}, "notes_on_the_results": {"notes": ["Part of Ge 4p lies far down, among the s bands, which pull its lower mark down to −12.9 eV, and can pull its centre too, which comes out at −4.13 eV, so neither is given as a value.", "The remaining notes are on the crystal's structure and ground state.", "Another structure of this formula, a measured one (COD 2107064) in space group Pnma, whose strongest bonds, judged by their lengths, form layers, lies 51 meV per atom below the crystal."]}, "run_times": {"this_property": ["Our DFT code, r²SCAN single point with density of states (16 atoms, 75 k-points, 500-point k-mesh for the density of states): 43 s on 16 vCPUs (AMD EPYC)."]}}